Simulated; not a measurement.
{"formula": "Cu2Au2Ga", "space_group": "C2/c", "property": "orbital make-up of the electronic states", "method": {"name": "r²SCAN, with Löwdin's projections of the states", "program": "our DFT code", "known_error": "In our tests on 61 crystals, our DFT code and VASP agreed within 0.05 eV on a centre and 1 point on a share nine times in ten, but another choice of orbitals often changes a share by 10 to 60% of itself, and typically moves a centre by 0.1 eV, or by 0.3 for an early metal's d and 0.7 for a metal's p."}, "notes": ["Our DFT code projects the states on free atoms' orbitals, made orthogonal by Löwdin's method, and our own script averages over energy, so counts and shares are approximate.", "A shell's centre is the mean energy of the middle 80% of its filled states, over all its element's atoms, and its marks are the means around their 10% and 90% points. Its count includes its share of the bonds, so a formally empty shell has one too.", "Energies are from the Fermi level, and states are counted down to −12 eV, or −17 for Ga 4s and Ga 4p. A shell may have gaps between its marks, so its centre is a mean and needn't be a level. Weight in a distant band can pull a mark far out, and the centre too.", "Densities of states are of both spins, and are converged to about 5%, except beside narrow peaks and in dips. Those at the Fermi level are averaged over about 0.1 eV, so beside a steep edge they take in its tail.", "The rest of the states lies in shells that aren't named, such as most elements' outer s, or in no orbital, as between the atoms. Most metals' empty p shells aren't projected on, so their neighbours' counts and shares take in part of that weight.", "These states are calculated without spin–orbit coupling, which would split Au 5d."], "values": {"filled_shells": {"Cu 3d": {"electrons_per_atom": 9.8, "centre_eV": -2.9, "lower_mark_eV": -4.6, "upper_mark_eV": -2.1}, "Au 5d": {"electrons_per_atom": 9.7, "centre_eV": -5.15, "lower_mark_eV": -6.7, "upper_mark_eV": -2.9}, "Ga 4s": {"electrons_per_atom": 1.4, "centre_eV": -7.06, "lower_mark_eV": -9.9, "upper_mark_eV": -1.1}, "Ga 4p": {"electrons_per_atom": 2.7, "centre_eV": -4.37, "lower_mark_eV": -7.6, "upper_mark_eV": -0.7}}, "states_at_the_fermi_level_per_eV_per_atom": 0.26, "mean_states_per_eV_per_atom_in_ranges_from_the_fermi_level": {"−1.5 to 0 eV": 0.32, "−0.3 to 0 eV": 0.27, "0 to 0.3 eV": 0.26, "0 to 1.5 eV": 0.25}, "shares_at_the_fermi_level_percent": {"Ga 4p": 29, "Cu 3d": 14, "Au 5d": 12, "Ga 4s": 8, "the rest": 36}, "states_at_the_fermi_level_per_eV_per_atom_of_its_element": {"Cu 3d": 0.093, "Au 5d": 0.081, "Ga 4s": 0.11, "Ga 4p": 0.39}}, "structure": {"cell": {"a": 9.319, "b": 4.921, "c": 6.9, "beta": 112.37}, "sites": [["Cu", "8f", 0.1024, 0.1426, 0.4538], ["Au", "8f", 0.1808, 0.3657, 0.1496], ["Ga", "4e", 0, 0.7065, 0.25]], "relaxed_in": "r²SCAN", "starting_structure": "a calculated one from the Alexandria database"}, "ground_state": {"method": "r²SCAN", "program": "our DFT code", "energy_above_hull_meV_per_atom": 21, "magnetic_order": "none"}, "notes_on_the_results": {"notes": ["Within 1.5 eV of the Fermi level the density of states, per eV and atom and averaged over about 0.1 eV, is highest (0.44) at the lower end of that range. Within 1.5 eV of the Fermi level it is lowest (0.23) at the upper end of that range."]}, "run_times": {"this_property": ["Our DFT code, r²SCAN single point with density of states (10 atoms, 384 k-points, 2,475-point k-mesh for the density of states): 49 s on 16 vCPUs (AMD EPYC)."]}}